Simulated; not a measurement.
{"material": "amorphous Sb₁₇Ge₁₅Te₄₇S₂₁", "family": "selector and phase-change alloys", "design": {"base": "Te", "second": "Sb", "second_percent": 17, "third": "Ge", "third_percent": 15, "fourth": "S", "fourth_percent": 21}, "nominal_atomic_percent": {"Ge": 15.0, "S": 21.0, "Sb": 17.0, "Te": 47.0}, "method": "One cell of this glass, which learned potentials quenched from the melt and DFT then relaxed. One cell's values scatter about the glass's. The melts were cooled under a load, which was chosen to bring six trial glasses near their measured densities. So fast a quench leaves more disorder than a real glass has, and the composition may really crystallise or unmix. VASP then calculated the cells in r²SCAN+rVV10 at one k-point, without spin. A learned potential proposes how the ions follow a strain or a field, and directions in which it slides are pinned. That can leave one cell's modulus a fifth too high. The moduli are Voigt's averages, an upper bound. Neighbours are counted within 0.4 Å of the sum of their covalent radii but not across four-membered rings, and their means are over the atoms. The mean bond length averages each kind of bond's median. The formation energy is from the elements' crystals and molecules, with no correction. The electrons' responses are plain r²SCAN's. The spectrum is of independent electrons on a finer mesh, with the empty bands raised by HSE06's shift. Tauc's line is fitted where α is 100,000 to 400,000 per cm. The index is at 1550 nm, from that spectrum alone. The index leaves out the defects' absorption, below the Tauc gap or under 0.25 eV in r²SCAN. A nearly gapless cell's index can be a fifth from the others'.", "check_against_measurements": {"summary": "Against measurements on chalcogenide films and glasses, this method's mean error, and its root-mean-square error in a change, were: density 3% low and 4% (32 cases, and 1 with no value); Young's modulus 14% low and 20% (32 cases); index 7% high and 11% (18 cases); dielectric constant κ 4% high and 24% (8 cases, and 2 with no value); Tauc gap 22% low and 29% (27 cases). Over amorphous materials of all sorts, they were 1% high and 2% for 50 bond lengths, and 1% high and 13% for 53 coordination numbers. Between like materials the Tauc gap did no better than predicting no change. There were too few cases to judge dielectric constant κ. No formation energy or thermal conductivity was compared.", "properties": {"density": {"bar": "met", "least_change_taken_as_resolved": "10%"}, "Young's modulus": {"bar": "missed, with an error in a change of 20%, against a bar of 13% and 44% for predicting no change", "least_change_taken_as_resolved": "22%"}, "refractive index": {"bar": "missed, with an error in a change of 11%, against a bar of 3.5% and 22% for predicting no change", "least_change_taken_as_resolved": "13%"}, "mean bond length": {"bar": "missed, with an error in a change of 2.7% among films, against a bar of 2% and 22% for predicting no change", "least_change_taken_as_resolved": "4%"}, "mean coordination number": {"bar": "missed, with an error in a change of 13% (15% among films), against a bar of 10% and 69% for predicting no change", "least_change_taken_as_resolved": "17%"}}, "failed": {"Tauc gap, between like materials": "an error in a change of 29%, against a bar of 9% and 24% for predicting no change"}}, "atoms_in_the_cell": {"Ge": 15, "S": 21, "Sb": 18, "Te": 48}, "density_g_per_cm3": 5.047, "youngs_modulus_gpa": 19.857, "mean_coordination": 2.588, "mean_bond_length_angstrom": 2.655, "formation_energy_ev_per_atom": -0.054, "refractive_index": 3.737, "tauc_gap_ev": 0.784, "bulk_modulus_gpa": 16.236, "shear_modulus_gpa": 7.66, "hse06_gap_between_levels_at_gamma_ev": 0.993, "failures": ["It gave no response to a field. Its Born charges missed their sum rule by over 0.1 e an atom, as a stalled run's can, and it is left out."], "structure_from_the_learned_potential": {"cubic_cell_side_angstrom": 14.76, "positions_angstrom": {"Ge": [[13.218, 11.185, 13.677], [12.189, 6.817, 12.551], [2.462, 9.812, 4.913], [7.345, 7.783, 6.117], [3.251, 14.499, 0.329], [1.846, 12.879, 12.127], [9.772, 0.925, 1.629], [11.773, 10.871, 1.026], [2.466, 13.63, 3.745], [8.653, 8.699, 9.668], [5.311, 10.51, 5.181], [5.499, 13.546, 10.524], [13.305, 2.935, 9.675], [6.142, 5.76, 4.261], [0.017, 8.53, 7.885]], "S": [[4.35, 5.608, 2.963], [4.271, 9.251, 13.415], [2.238, 7.972, 1.206], [4.341, 12.591, 0.603], [0.582, 13.837, 5.115], [8.622, 13.074, 6.186], [1.473, 14.436, 1.664], [13.806, 2.258, 4.462], [12.621, 2.368, 11.714], [6.412, 13.079, 8.508], [5.953, 11.971, 3.726], [2.638, 0.062, 12.936], [7.516, 7.531, 3.893], [8.797, 3.34, 9.76], [6.949, 9.928, 6.583], [5.754, 6.208, 6.429], [7.374, 3.95, 3.899], [0.695, 10.507, 8.61], [12.557, 8.813, 7.905], [4.334, 8.713, 4.267], [3.52, 11.122, 6.435]], "Sb": [[9.807, 4.119, 7.607], [5.156, 14.253, 6.699], [1.955, 8.45, 13.545], [9.891, 11.059, 6.855], [0.823, 2.535, 2.236], [4.463, 8.994, 1.132], [12.484, 4.352, 0.725], [8.547, 0.002, 12.523], [13.962, 4.622, 5.168], [8.67, 12.523, 3.775], [13.028, 10.908, 9.239], [0.11, 2.523, 12.819], [0.893, 1.294, 6.079], [4.007, 3.029, 8.349], [13.004, 10.499, 4.568], [6.678, 13.37, 0.318], [8.632, 4.97, 2.042], [8.128, 1.11, 8.949]], "Te": [[9.451, 6.911, 11.483], [5.835, 1.336, 10.896], [5.651, 6.305, 1.0], [0.134, 5.338, 2.616], [14.686, 5.285, 13.531], [7.07, 12.295, 12.206], [2.765, 7.704, 10.396], [0.547, 6.414, 9.293], [4.741, 1.785, 0.882], [10.778, 3.297, 3.021], [6.214, 2.192, 6.691], [5.891, 5.24, 12.295], [13.255, 12.623, 2.595], [7.454, 0.283, 2.92], [13.423, 8.754, 1.506], [1.693, 11.172, 2.878], [11.203, 14.226, 3.589], [3.186, 1.959, 4.458], [12.171, 5.138, 8.826], [3.489, 11.891, 10.394], [7.561, 10.756, 1.165], [10.362, 3.758, 13.41], [11.313, 5.558, 4.708], [10.251, 14.515, 10.39], [11.375, 7.237, 0.39], [0.888, 7.862, 5.538], [3.058, 5.673, 12.404], [2.752, 4.24, 6.036], [8.01, 3.136, 14.759], [9.603, 11.138, 9.852], [10.365, 9.833, 4.013], [14.635, 13.557, 10.564], [6.267, 5.758, 9.62], [10.143, 13.654, 14.631], [7.643, 7.973, 13.264], [2.656, 3.478, 0.062], [13.409, 1.602, 0.544], [9.51, 7.478, 7.471], [12.414, 12.431, 6.691], [12.753, 13.55, 12.615], [12.915, 0.905, 8.063], [5.999, 8.464, 9.657], [13.34, 9.221, 11.899], [2.97, 0.387, 8.299], [10.533, 1.48, 6.769], [1.101, 11.366, 14.152], [9.353, 10.202, 13.897], [1.099, 2.981, 9.953]]}}, "structure_relaxed_by_dft": {"cubic_cell_side_angstrom": 14.912, "positions_angstrom": {"Ge": [[13.413, 11.32, 13.831], [12.26, 6.929, 12.756], [2.443, 9.962, 4.931], [7.423, 7.892, 6.093], [3.285, 14.695, 0.342], [1.918, 12.991, 12.265], [9.843, 0.947, 1.653], [11.965, 10.99, 1.035], [2.497, 13.818, 3.769], [8.775, 8.66, 9.607], [5.342, 10.608, 5.173], [5.572, 13.691, 10.672], [13.549, 2.862, 9.815], [6.194, 5.86, 4.288], [0.004, 8.629, 8.015]], "S": [[4.424, 5.664, 2.942], [4.289, 9.318, 13.546], [2.307, 8.075, 1.263], [4.402, 12.818, 0.752], [0.591, 14.073, 5.123], [8.669, 13.181, 6.249], [1.477, 14.611, 1.643], [13.908, 2.34, 4.57], [12.757, 2.29, 11.81], [6.472, 13.164, 8.659], [5.966, 12.112, 3.752], [2.756, 0.017, 13.064], [7.521, 7.656, 3.859], [8.97, 3.168, 9.943], [7.011, 10.039, 6.57], [5.822, 6.362, 6.455], [7.47, 4.054, 3.986], [0.653, 10.603, 8.768], [12.683, 8.842, 8.121], [4.301, 8.832, 4.259], [3.551, 11.218, 6.452]], "Sb": [[9.953, 4.059, 7.837], [5.208, 14.33, 6.823], [1.984, 8.504, 13.761], [9.97, 11.142, 6.841], [0.777, 2.55, 2.289], [4.523, 9.127, 1.132], [12.622, 4.427, 0.784], [8.683, 14.862, 12.615], [14.076, 4.712, 5.232], [8.718, 12.728, 3.818], [13.097, 10.987, 9.374], [0.068, 2.452, 13.013], [0.916, 1.374, 6.085], [4.115, 2.964, 8.428], [13.167, 10.657, 4.54], [6.727, 13.562, 0.332], [8.784, 4.973, 2.11], [8.302, 0.971, 9.012]], "Te": [[9.504, 7.016, 11.588], [5.981, 1.328, 10.956], [5.694, 6.427, 1.008], [0.137, 5.371, 2.657], [14.71, 5.244, 13.651], [7.126, 12.415, 12.349], [2.793, 7.829, 10.506], [0.678, 6.443, 9.304], [4.708, 1.892, 0.834], [10.911, 3.246, 3.064], [6.244, 2.096, 6.718], [5.832, 5.355, 12.479], [13.351, 12.837, 2.6], [7.489, 0.326, 2.906], [13.618, 8.874, 1.548], [1.645, 11.347, 2.923], [11.279, 14.408, 3.64], [3.193, 2.228, 4.442], [12.352, 5.055, 8.996], [3.546, 12.071, 10.479], [7.599, 10.908, 1.175], [10.46, 3.891, 13.628], [11.383, 5.508, 4.804], [10.398, 14.506, 10.499], [11.512, 7.369, 0.454], [0.782, 8.065, 5.575], [3.036, 5.765, 12.44], [2.827, 4.33, 6.202], [8.128, 3.168, 0.016], [9.719, 11.095, 9.866], [10.525, 9.986, 3.976], [14.824, 13.626, 10.715], [6.257, 5.649, 9.789], [10.209, 13.801, 14.794], [7.73, 8.276, 13.267], [2.542, 3.559, 0.1], [13.469, 1.64, 0.545], [9.654, 7.559, 7.342], [12.497, 12.516, 6.746], [12.984, 13.694, 12.791], [13.128, 0.826, 8.19], [6.125, 8.377, 9.594], [13.457, 9.324, 12.063], [2.978, 0.363, 8.325], [10.783, 1.485, 6.872], [1.122, 11.499, 14.28], [9.442, 10.403, 14.07], [1.172, 3.122, 10.155]]}}, "run_times": ["melt and quench on a learned NEP in LAMMPS, and an anneal on PET-MAD-S 1.6, 6 runs (98 to 102 atoms): 1,481 to 1,563 s each on 4 vCPUs (AMD EPYC).", "r²SCAN+rVV10 relaxation in VASP, 6 runs (98 to 102 atoms): 431 to 2,203 s each on 16 vCPUs (Intel Xeon).", "r²SCAN response to a field in VASP, 4 runs (98 to 102 atoms): 1,371 to 12,313 s each on 16 vCPUs (AMD EPYC, Intel Xeon).", "r²SCAN+rVV10 force constants in VASP, 3 runs (98 to 102 atoms): 508 to 879 s each on 16 vCPUs (AMD EPYC, Intel Xeon).", "r²SCAN+rVV10 elastic constants in VASP, 6 runs (98 to 102 atoms): 858 to 1,607 s each on 16 vCPUs (AMD EPYC, Intel Xeon).", "HSE06 levels in VASP, 4 runs (98 to 102 atoms): 191 to 247 s each on 16 vCPUs (Intel Xeon).", "r²SCAN optical spectrum in VASP, 4 runs (98 to 102 atoms): 481 to 711 s each on 16 vCPUs (Intel Xeon)."]}